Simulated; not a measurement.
{"title": "The resistivity that Mo5Si3's own point defects add", "method": "Plane-wave PAW DFT, at 570 eV with a Fermi–Dirac smearing of 0.1 eV. In a small cell of 64 sites, r²SCAN relaxed each defect from one or more shaken starts with no symmetry, and the lowest end was searched for lower electronic and magnetic states in each functional but LAK, which is run without spin, and only where r²SCAN finds no moment. A moment that gains under 0.01 eV is dropped. That form, and up to two within 0.2 eV of it, were then relaxed with their symmetry held in a large cell of 192 sites at the crystal's own lattice, which chose between them. The resistivity is that of a lone defect in the infinite metal, to all orders in the large cell's self-consistent potential (on 4×4×4 k-points), and is averaged over its equivalent sites and orientations. One at.% is one defect for each 100 of the crystal's atoms. For each self-interstitial (Mo and Si), one further start was the lowest form of our separate search, in which a learned potential proposed forms and DFT relaxed them. Its end was ranked in the large cell too, and is taken if it's lower by about 0.02 eV or more. PBEsol, RPBE and LAK take the same structure, scaled to their own volume of the crystal. It's the cold, dilute limit, with no phonons, clusters or Kondo effect, and with no spin–orbit coupling unless that is named.", "our tests": "In our r²SCAN tests on about ten symmetric defects in six good metals, a denser mesh or a smearing of 0.04 eV changed the resistivity by at most 2%, and a cell of half the size by at most 4% (or 5% for one very weak scatterer). On 28 impurities' places, about twice as many fresh starts of the same kinds found nothing lower by more than about 0.01 eV, but other kinds of start often did. The functionals' spread is no bound on the error.", "lab check": "This method passed its lab check on elemental metals. The main method differed from the measured residual resistivities of 67 solutes and vacancies, in 12 elemental metals, by 30% on average, where our limit for passing is 35%. The 6 vacancies were off by a factor of 1.6 on average (5 too high), and the 12 solutes in cobalt by a factor of 1.6 on average (11 too low). The worst was a magnetic solute, too low by a factor of 4.9 in r²SCAN, but within a quarter in three other functionals. The main method differed from 6 less certain values, among them Ru's only two, by a factor of 2.3 on average. We found no measurement for Rh, Ir or a compound.", "host": {"formula": "Mo5Si3", "structure": "W5Si3 type", "space group": "I4/mcm (140)", "a, b and c in r²SCAN, Å": [9.641, 9.641, 4.896]}, "defects": [{"defect": "Si between the sites, with one or more host atoms displaced", "the added resistivity in the dilute limit, in µΩ·cm per at.%, as a mean over directions": {"r²SCAN": 61.9, "PBEsol": 63.9, "RPBE": 65.1, "LAK": 67.4}, "the methods' range, as % of their mean": 9, "that resistivity along each axis, in r²SCAN": {"a": 53.9, "c": 77.8}, "that resistivity from the small cell, in r²SCAN": {"relaxed": 63.3}, "the relaxed defect, in r²SCAN": {"nearest atoms' distances from it, Å (and those of their sites in the perfect crystal)": ["1 Si at 2.10 (1.07)", "2 Mo at 2.28 (1.95)", "1 Mo at 2.49 (2.49)", "1 Si at 2.51 (2.48)", "2 Mo at 2.58 (2.58)"], "largest move of a host atom, Å": 1.07, "swelling of the crystal at a fixed number of sites, Å³, from the stress": 16.9}, "search": {"starts": 5, "of which ended in this form": 1, "next lowest ends, in r²SCAN": [{"eV higher, in the large cell": 0.26, "nearest atoms": {"Si": 3, "Mo": 6}, "shortest distance, Å": 2.24}, {"eV higher, in the large cell": 0.33, "nearest atoms": {"Si": 3, "Mo": 7}, "shortest distance, Å": 2.3}]}, "doubts": ["Some of these results are doubtful; see the notes after them."], "notes_on_the_results": {"doubts": ["A host atom has moved 1.07 Å from its site, so the method is less reliable for it."]}}, {"defect": "Mo as an extra atom that has pushed Si off its site", "the added resistivity in the dilute limit, in µΩ·cm per at.%, as a mean over directions": {"r²SCAN": 113.0, "PBEsol": 115.0, "RPBE": 117.0, "LAK": 117.0}, "the methods' range, as % of their mean": 3, "that resistivity along each axis, in r²SCAN": {"a": 104.0, "c": 132.0}, "that resistivity from the small cell, in r²SCAN": {"relaxed": 110.0}, "the relaxed defect, in r²SCAN": {"nearest atoms' distances from it, Å (and those of their sites in the perfect crystal)": ["1 Si at 2.48 (0.22)", "2 Mo at 2.63 (2.42)", "1 Mo at 2.65 (2.64)", "2 Mo at 2.67 (2.63)", "1 Mo at 2.74 (2.79)", "2 Mo at 2.75 (2.66)", "2 Mo at 2.97 (2.94)", "1 Si at 3.07 (3.11)"], "largest move of a host atom, Å": 2.49, "swelling of the crystal at a fixed number of sites, Å³, from the stress": 22.5}, "search": {"starts": 8, "of which ended in this form": 1, "next lowest ends, in r²SCAN": [{"eV higher, in the large cell": 0.92, "nearest atoms": {"Si": 1, "Mo": 5}, "shortest distance, Å": 2.27}, {"eV higher, in the large cell": 0.93, "nearest atoms": {"Si": 3, "Mo": 7}, "shortest distance, Å": 2.35}, {"eV higher, in the large cell": 0.97, "nearest atoms": {"Si": 3, "Mo": 6}, "shortest distance, Å": 2.31}]}, "doubts": ["Some of these results are doubtful; see the notes after them."], "notes_on_the_results": {"doubts": ["A host atom has moved 2.49 Å from its site, so the method is less reliable for it."]}}, {"defect": "a vacancy on the Si site 8h", "the added resistivity in the dilute limit, in µΩ·cm per at.%, as a mean over directions": {"r²SCAN": 23.5, "PBEsol": 22.2, "RPBE": 22.8, "LAK": 25.4}, "the methods' range, as % of their mean": 14, "that resistivity along each axis, in r²SCAN": {"a": 23.2, "c": 24.0}, "that resistivity from the small cell, in r²SCAN": {"relaxed": 26.0, "with the host's atoms left on their sites": 22.6}, "the relaxed defect, in r²SCAN": {"nearest atoms' distances from the empty site, Å (and those of their sites in the perfect crystal)": ["2 Mo at 2.47 (2.59)", "2 Mo at 2.49 (2.53)", "2 Mo at 2.53 (2.58)", "4 Mo at 2.80 (2.80)"], "largest move of a host atom, Å": 0.12, "swelling of the crystal at a fixed number of sites, Å³, from the stress": -5.1}, "search": {"starts": 1}}, {"defect": "a vacancy on the Si site 4a", "the added resistivity in the dilute limit, in µΩ·cm per at.%, as a mean over directions": {"r²SCAN": 15.8, "PBEsol": 15.7, "RPBE": 15.6, "LAK": 15.8}, "the methods' range, as % of their mean": 1, "that resistivity along each axis, in r²SCAN": {"a": 14.1, "c": 19.2}, "that resistivity from the small cell, in r²SCAN": {"relaxed": 18.6, "with the host's atoms left on their sites": 19.3}, "the relaxed defect, in r²SCAN": {"nearest atoms' distances from the empty site, Å (and those of their sites in the perfect crystal)": ["2 Si at 2.33 (2.45)", "8 Mo at 2.56 (2.59)"], "largest move of a host atom, Å": 0.12, "swelling of the crystal at a fixed number of sites, Å³, from the stress": -5.5}, "search": {"starts": 1}, "doubts": ["Some of these results are doubtful; see the notes after them."], "notes_on_the_results": {"doubts": ["The small cell's value is 18% higher, so the large one's may not have converged."]}}, {"defect": "a vacancy on the Mo site 16k", "the added resistivity in the dilute limit, in µΩ·cm per at.%, as a mean over directions": {"r²SCAN": 49.4, "PBEsol": 48.2, "RPBE": 49.5, "LAK": 52.2}, "the methods' range, as % of their mean": 8, "that resistivity along each axis, in r²SCAN": {"a": 48.6, "c": 51.1}, "that resistivity from the small cell, in r²SCAN": {"relaxed": 53.3, "with the host's atoms left on their sites": 54.6}, "the relaxed defect, in r²SCAN": {"nearest atoms' distances from the empty site, Å (and those of their sites in the perfect crystal)": ["1 Si at 2.41 (2.58)", "1 Si at 2.44 (2.53)", "2 Si at 2.49 (2.59)", "1 Mo at 2.71 (2.72)", "2 Si at 2.75 (2.80)", "2 Mo at 2.91 (2.86)"], "largest move of a host atom, Å": 0.17, "swelling of the crystal at a fixed number of sites, Å³, from the stress": -3.7}, "search": {"starts": 1}}, {"defect": "a vacancy on the Mo site 4b", "the added resistivity in the dilute limit, in µΩ·cm per at.%, as a mean over directions": {"r²SCAN": 42.3, "PBEsol": 39.7, "RPBE": 41.2, "LAK": 46.1}, "the methods' range, as % of their mean": 15, "that resistivity along each axis, in r²SCAN": {"a": 40.0, "c": 46.8}, "that resistivity from the small cell, in r²SCAN": {"relaxed": 46.5, "with the host's atoms left on their sites": 43.4}, "the relaxed defect, in r²SCAN": {"nearest atoms' distances from the empty site, Å (and those of their sites in the perfect crystal)": ["2 Mo at 2.29 (2.45)", "4 Si at 2.42 (2.59)"], "largest move of a host atom, Å": 0.21, "swelling of the crystal at a fixed number of sites, Å³, from the stress": -7.5}, "search": {"starts": 1}}, {"defect": "Si on the Mo site 16k", "the added resistivity in the dilute limit, in µΩ·cm per at.%, as a mean over directions": {"r²SCAN": 40.4, "PBEsol": 40.5, "RPBE": 41.2, "LAK": 39.7}, "the methods' range, as % of their mean": 4, "that resistivity along each axis, in r²SCAN": {"a": 39.8, "c": 41.8}, "that resistivity from the small cell, in r²SCAN": {"relaxed": 40.1, "with the host's atoms left on their sites": 33.6}, "the relaxed defect, in r²SCAN": {"nearest atoms' distances from it, Å (and those of their sites in the perfect crystal)": ["1 Si at 2.41 (2.31)", "1 Mo at 2.52 (2.57)", "2 Mo at 2.66 (2.65)", "2 Mo at 2.68 (2.82)", "1 Si at 2.70 (2.77)", "2 Si at 2.81 (2.73)", "2 Si at 2.86 (2.89)"], "largest move of a host atom, Å": 0.14, "distance from the site's middle, Å": 0.41, "swelling of the crystal at a fixed number of sites, Å³, from the stress": 0.0, "Bader charge, e": -0.1}, "search": {"starts": 1}}, {"defect": "Si on the Mo site 4b", "the added resistivity in the dilute limit, in µΩ·cm per at.%, as a mean over directions": {"r²SCAN": 25.6, "PBEsol": 24.6, "RPBE": 25.5, "LAK": 26.5}, "the methods' range, as % of their mean": 7, "that resistivity along each axis, in r²SCAN": {"a": 22.6, "c": 31.5}, "that resistivity from the small cell, in r²SCAN": {"relaxed": 25.2, "with the host's atoms left on their sites": 23.2}, "the relaxed defect, in r²SCAN": {"nearest atoms' distances from it, Å (and those of their sites in the perfect crystal)": ["2 Mo at 2.36 (2.46)", "2 Si at 2.50 (2.47)", "2 Si at 2.65 (2.71)", "2 Mo at 2.84 (2.85)"], "largest move of a host atom, Å": 0.09, "distance from the site's middle, Å": 0.19, "swelling of the crystal at a fixed number of sites, Å³, from the stress": -2.7, "Bader charge, e": 0.1}, "search": {"starts": 1}}, {"defect": "Mo on the Si site 8h", "the added resistivity in the dilute limit, in µΩ·cm per at.%, as a mean over directions": {"r²SCAN": 57.5, "PBEsol": 58.5, "RPBE": 59.1, "LAK": 58.6}, "the methods' range, as % of their mean": 3, "that resistivity along each axis, in r²SCAN": {"a": 56.4, "c": 59.6}, "that resistivity from the small cell, in r²SCAN": {"relaxed": 56.4, "with the host's atoms left on their sites": 51.4}, "the relaxed defect, in r²SCAN": {"nearest atoms' distances from it, Å (and those of their sites in the perfect crystal)": ["2 Mo at 2.50 (2.37)", "2 Mo at 2.70 (2.65)", "2 Mo at 2.74 (2.76)", "4 Mo at 2.83 (2.80)", "2 Si at 3.09 (3.20)"], "largest move of a host atom, Å": 0.14, "distance from the site's middle, Å": 0.19, "swelling of the crystal at a fixed number of sites, Å³, from the stress": 5.4, "Bader charge, e": 0.04}, "search": {"starts": 1}}, {"defect": "Mo on the Si site 4a", "the added resistivity in the dilute limit, in µΩ·cm per at.%, as a mean over directions": {"r²SCAN": 50.3, "PBEsol": 50.5, "RPBE": 51.2, "LAK": 50.8}, "the methods' range, as % of their mean": 2, "that resistivity along each axis, in r²SCAN": {"a": 44.3, "c": 62.2}, "that resistivity from the small cell, in r²SCAN": {"relaxed": 50.3, "with the host's atoms left on their sites": 51.6}, "the relaxed defect, in r²SCAN": {"nearest atoms' distances from it, Å (and those of their sites in the perfect crystal)": ["2 Si at 2.49 (2.45)", "8 Mo at 2.64 (2.59)"], "largest move of a host atom, Å": 0.05, "swelling of the crystal at a fixed number of sites, Å³, from the stress": 7.4, "Bader charge, e": -0.02}, "search": {"starts": 1}}], "off its composition": {"about": "The host's chemical potentials are those of dilute vacancies and antisites (and of any self-interstitials that were calculated) at a low temperature. An excess is held by the commonest of them, as long as that has under 2% of its sites at 400 °C. Near that limit, or near a switch, several defects share it. In our tests the given value was then up to 45% off at that limit, and up to severalfold or more at a switch. No second phase is allowed for, so a real compound may not get that far off its composition.", "energies of formation at the exact composition, eV": {"Si between the sites, with one or more host atoms displaced": {"r²SCAN": 5.0, "PBEsol": 4.87, "RPBE": 4.71}, "Mo as an extra atom that has pushed Si off its site": {"r²SCAN": 5.73, "PBEsol": 5.68, "RPBE": 5.31}, "a vacancy on the Si site 8h": {"r²SCAN": 2.15, "PBEsol": 2.3, "RPBE": 2.0}, "a vacancy on the Si site 4a": {"r²SCAN": 1.56, "PBEsol": 1.64, "RPBE": 1.37}, "a vacancy on the Mo site 16k": {"r²SCAN": 1.87, "PBEsol": 1.96, "RPBE": 1.76}, "a vacancy on the Mo site 4b": {"r²SCAN": 1.14, "PBEsol": 1.22, "RPBE": 1.02}, "Si on the Mo site 16k": {"r²SCAN": 2.45, "PBEsol": 2.15, "RPBE": 2.21}, "Si on the Mo site 4b": {"r²SCAN": 1.68, "PBEsol": 1.48, "RPBE": 1.56}, "Mo on the Si site 8h": {"r²SCAN": 1.14, "PBEsol": 1.22, "RPBE": 1.02}, "Mo on the Si site 4a": {"r²SCAN": 2.16, "PBEsol": 2.16, "RPBE": 1.9}}, "an excess of Mo": {"is held by": {"r²SCAN": "Mo on the Si site 8h", "PBEsol": "Mo on the Si site 8h", "RPBE": "Mo on the Si site 8h"}, "added resistivity in the dilute limit, µΩ·cm for each at.% more Mo": {"r²SCAN": 57.5, "PBEsol": 58.5, "RPBE": 59.1}}, "the switch for Si": "As the excess grows another defect takes it over, unless a second phase forms first. In equilibrium at 400 °C, with no vibrations, the fraction of their sites that each has at that switch is about 9e-07 in r²SCAN, 1e-08 in PBEsol and 6e-06 in RPBE.", "an excess of Si, below the switch": {"is held by": {"r²SCAN": "a vacancy on the Mo site 4b", "PBEsol": "a vacancy on the Mo site 4b", "RPBE": "a vacancy on the Mo site 4b"}, "added resistivity in the dilute limit, µΩ·cm for each at.% more Si": {"r²SCAN": 113.0, "PBEsol": 106.0, "RPBE": 110.0}}, "an excess of Si, above the switch": {"is held by": {"r²SCAN": "Si on the Mo site 4b", "PBEsol": "Si on the Mo site 4b", "RPBE": "Si on the Mo site 4b"}, "added resistivity in the dilute limit, µΩ·cm for each at.% more Si": {"r²SCAN": 25.6, "PBEsol": 24.6, "RPBE": 25.5}}}, "series": ["The resistivity of compounds for wiring that are off their composition", "The resistivity of self-interstitials in conductors for wiring", "The resistivity of vacancies in conductors for wiring", "The resistivity of antisites in conductors for wiring"], "structures, in r²SCAN": {"crystal": {"primitive vectors, Å": [[0.0, 0.0, -4.8957], [4.8207, -4.8207, -2.4479], [-4.8207, -4.8207, 2.4479]], "atoms, Å": ["Si 1.6124 -6.4331 -4.8957", "Si -1.6124 -6.4331 -2.4479", "Si 1.6124 -3.2083 -2.4479", "Si -1.6124 -3.2083 0", "Si 0 0 -3.6718", "Si 0 0 -1.2239", "Mo -2.6623 -5.5612 0", "Mo 2.6623 -4.0802 -4.8957", "Mo 0.7405 -7.483 -2.4479", "Mo -0.7405 -2.1584 -2.4479", "Mo 0.7405 -2.1584 -4.8957", "Mo 2.6623 -5.5612 -2.4479", "Mo -2.6623 -4.0802 -2.4479", "Mo -0.7405 -7.483 0", "Mo 0 -4.8207 -3.6718", "Mo 0 -4.8207 -1.2239"], "supercell, in primitive vectors": [[1, -2, 0], [1, 0, 2], [-3, -1, -1]]}, "Si between the sites, with one or more host atoms displaced": {"place in the crystal, Å": [-3.064, 11.398, -3.845], "nearest atoms, from there": ["Si 0 0 0", "Si 0.001 0.001 -2.097", "Mo 1.019 -1.155 1.683", "Mo -1.155 1.019 1.683", "Mo -1.753 -1.753 0.181", "Si 1.426 1.426 1.493", "Mo 0.357 2.327 -1.048", "Mo 2.327 0.357 -1.048", "Mo -2.375 0.87 -1.048", "Mo 0.87 -2.375 -1.048", "Mo -1.752 -1.752 -2.278", "Si -1.775 3.064 0.194", "Si 3.064 -1.775 0.194", "Mo -1.763 -1.763 2.654", "Si -3.385 -0.154 1.406", "Si -0.154 -3.385 1.406", "Si -0.141 -0.141 3.894", "Mo 1.019 -1.155 -3.78", "Mo -1.155 1.019 -3.78", "Mo 3.807 0.385 1.427", "Mo 0.385 3.807 1.427", "Si 1.426 1.426 -3.59", "Si -1.775 3.064 -2.291", "Si 3.064 -1.775 -2.291", "Mo 3.029 3.029 0.182", "Si -1.796 3.148 2.68", "Si 3.148 -1.796 2.68"]}, "Mo as an extra atom that has pushed Si off its site": {"place in the crystal, Å": [-6.532, 11.353, -7.179], "nearest atoms, from there": ["Mo 0 0 0", "Si -1.358 1.358 -1.562", "Mo -2.605 0.34 0.098", "Mo -0.34 2.605 0.098", "Mo 1.719 -1.719 1.066", "Mo 2.479 0.987 -0.148", "Mo -0.987 -2.479 -0.148", "Mo 1.678 -1.678 -1.371", "Mo 1.05 0.983 2.345", "Mo -0.983 -1.05 2.345", "Mo 0.995 1.002 -2.617", "Mo -1.002 -0.995 -2.617", "Si -1.452 1.452 2.284", "Si 1.803 3.158 1.126", "Si -3.158 -1.803 1.126", "Si 1.716 3.143 -1.376", "Si -3.143 -1.716 -1.376", "Si 0.103 -3.336 2.283", "Si 3.336 -0.103 2.283", "Si -1.338 1.338 -3.659", "Si 0.096 -3.319 -2.605", "Si 3.319 -0.096 -2.605", "Mo 1.705 -1.705 3.509", "Mo 4.374 -0.97 -0.159", "Mo 0.97 -4.374 -0.159", "Mo 1.678 -1.678 -3.829", "Mo -3.116 3.116 1.104"]}, "a vacancy on the Si site 8h": {"place in the crystal, Å": [1.612, -6.433, -4.896], "nearest atoms, from there": ["Mo -1.529 1.529 -1.195", "Mo -1.529 1.529 1.195", "Mo 2.425 -0.574 0", "Mo 0.574 -2.425 0", "Mo -2.326 -0.999 0", "Mo 0.999 2.326 0", "Mo -0.883 -1.034 -2.452", "Mo 1.034 0.883 -2.452", "Mo -0.883 -1.034 2.452", "Mo 1.034 0.883 2.452", "Si 1.583 -1.583 2.412", "Si 1.583 -1.583 -2.412", "Si -1.602 -3.181 -1.219", "Si 3.181 1.602 -1.219", "Si 3.181 1.602 1.219", "Si -1.602 -3.181 1.219", "Si -3.227 -0.002 -2.449", "Si 0.002 3.227 -2.449", "Si -3.227 -0.002 2.449", "Si 0.002 3.227 2.449", "Mo -1.613 1.613 -3.658", "Mo -1.613 1.613 3.658", "Mo -4.27 0.858 0", "Mo -0.858 4.27 0", "Si -3.175 3.175 0"]}, "a vacancy on the Si site 4a": {"place in the crystal, Å": [0.0, 0.0, -3.672], "nearest atoms, from there": ["Si 0 0 -2.329", "Si 0 0 2.329", "Mo 2.149 -0.72 1.197", "Mo 2.149 0.72 -1.197", "Mo -0.72 2.149 -1.197", "Mo -2.149 -0.72 -1.197", "Mo -2.149 0.72 1.197", "Mo -0.72 -2.149 1.197", "Mo 0.72 -2.149 -1.197", "Mo 0.72 2.149 1.197", "Si 3.195 -1.608 -1.21", "Si 3.195 1.608 1.21", "Si -3.195 1.608 -1.21", "Si -1.608 -3.195 -1.21", "Si -3.195 -1.608 1.21", "Si 1.608 -3.195 1.21", "Si 1.608 3.195 -1.21", "Si -1.608 3.195 1.21", "Mo 0.735 2.154 -3.669", "Mo -2.154 0.735 -3.669", "Mo 2.154 -0.735 -3.669", "Mo -0.735 -2.154 -3.669", "Mo 0.735 -2.154 3.669", "Mo -2.154 -0.735 3.669", "Mo 2.154 0.735 3.669", "Mo -0.735 2.154 3.669"]}, "a vacancy on the Mo site 16k": {"place in the crystal, Å": [-2.662, -5.561, 0.0], "nearest atoms, from there": ["Si 0.979 2.202 0", "Si -0.526 -2.382 0", "Si -2.06 0.709 -1.202", "Si -2.06 0.709 1.202", "Mo 1.947 -1.883 0", "Si 1.036 -0.853 2.406", "Si 1.036 -0.853 -2.406", "Mo -0.003 1.487 2.502", "Mo -0.003 1.487 -2.502", "Mo 2.663 0.706 1.222", "Mo 2.663 0.706 -1.222", "Mo -1.435 -1.411 2.458", "Mo -1.435 -1.411 -2.458", "Mo -1.397 2.883 0", "Mo -2.878 -1.413 0", "Mo 0.493 -3.321 2.435", "Mo 0.493 -3.321 -2.435", "Si -2.16 0.745 -3.668", "Si -2.16 0.745 3.668", "Si 4.307 -0.871 0", "Mo -4.299 1.485 0", "Mo 2.665 0.734 3.676", "Mo 2.665 0.734 -3.676", "Mo 1.923 3.398 2.445", "Mo 1.923 3.398 -2.445", "Mo 3.412 -1.919 2.47", "Mo 3.412 -1.919 -2.47"]}, "a vacancy on the Mo site 4b": {"place in the crystal, Å": [0.0, -4.821, -3.672], "nearest atoms, from there": ["Mo 0 0 -2.294", "Mo 0 0 2.294", "Si -1.543 1.543 -1.039", "Si 1.543 -1.543 -1.039", "Si -1.543 -1.543 1.039", "Si 1.543 1.543 1.039", "Mo -2.666 -0.727 -1.237", "Mo -0.727 -2.666 -1.237", "Mo 2.666 0.727 -1.237", "Mo 0.727 -2.666 1.237", "Mo -0.727 2.666 1.237", "Mo 0.727 2.666 -1.237", "Mo 2.666 -0.727 1.237", "Mo -2.666 0.727 1.237", "Si -1.602 -1.602 -3.632", "Si 1.602 1.602 -3.632", "Si 1.602 -1.602 3.632", "Si -1.602 1.602 3.632", "Mo 0.761 -2.66 -3.659", "Mo -0.761 2.66 -3.659", "Mo 2.66 -0.761 -3.659", "Mo -2.66 0.761 -3.659", "Mo 2.66 0.761 3.659", "Mo 0.761 2.66 3.659", "Mo -2.66 -0.761 3.659", "Mo -0.761 -2.66 3.659"]}, "Si on the Mo site 16k": {"place in the crystal, Å": [-2.662, -5.561, 0.0], "nearest atoms, from there": ["Si 0.387 0.141 0", "Si -0.554 -2.392 0", "Si -2.141 0.699 -1.211", "Si -2.141 0.699 1.211", "Mo 1.89 -1.884 0", "Si 1.085 2.448 0", "Mo -0.001 1.392 2.336", "Mo -0.001 1.392 -2.336", "Si 1.068 -0.894 2.528", "Si 1.068 -0.894 -2.528", "Mo 2.674 0.737 1.229", "Mo 2.674 0.737 -1.229", "Mo -1.453 -1.423 2.469", "Mo -1.453 -1.423 -2.469", "Mo -1.398 2.896 0", "Mo -2.903 -1.42 0", "Mo 0.493 -3.316 2.434", "Mo 0.493 -3.316 -2.434", "Si -2.154 0.743 -3.663", "Si -2.154 0.743 3.663", "Si 4.278 -0.878 0", "Mo -4.311 1.494 0", "Mo 2.671 0.746 3.68", "Mo 2.671 0.746 -3.68", "Mo 1.934 3.407 2.449", "Mo 1.934 3.407 -2.449"]}, "Si on the Mo site 4b": {"place in the crystal, Å": [0.0, -4.821, -3.672], "nearest atoms, from there": ["Si 0 0.192 0", "Mo -0.003 -0.007 -2.353", "Mo 0.003 -0.007 2.353", "Si 1.585 -1.597 -1.146", "Si -1.585 -1.597 1.146", "Si -1.634 1.627 -1.233", "Si 1.634 1.627 1.233", "Mo 2.667 0.715 -1.196", "Mo -2.667 0.715 1.196", "Mo -0.714 2.669 1.201", "Mo 0.714 2.669 -1.201", "Mo -2.67 -0.721 -1.208", "Mo 2.67 -0.721 1.208", "Mo -0.724 -2.679 -1.208", "Mo 0.724 -2.679 1.208", "Si 1.601 1.602 -3.633", "Si -1.601 1.602 3.633", "Si -1.607 -1.608 -3.639", "Si 1.607 -1.608 3.639", "Mo 2.654 -0.742 -3.669", "Mo -2.654 -0.742 3.669", "Mo 0.741 -2.657 -3.67", "Mo -0.741 -2.657 3.67", "Mo -0.74 2.66 -3.677", "Mo 0.74 2.66 3.677", "Mo -2.661 0.739 -3.678", "Mo 2.661 0.739 3.678"]}, "Mo on the Si site 8h": {"place in the crystal, Å": [1.612, -6.433, -4.896], "nearest atoms, from there": ["Mo 0.133 -0.133 0", "Mo -1.606 1.606 -1.213", "Mo -1.606 1.606 1.213", "Mo -2.395 -1.078 0", "Mo 1.078 2.395 0", "Mo 2.602 -0.532 0", "Mo 0.532 -2.602 0", "Mo -0.93 -1.071 -2.448", "Mo 1.071 0.93 -2.448", "Mo -0.93 -1.071 2.448", "Mo 1.071 0.93 2.448", "Si 1.552 -1.552 2.347", "Si 1.552 -1.552 -2.347", "Si -1.629 -3.231 -1.233", "Si 3.231 1.629 -1.233", "Si 3.231 1.629 1.233", "Si -1.629 -3.231 1.233", "Si -3.235 0.003 -2.448", "Si -0.003 3.235 -2.448", "Si -3.235 0.003 2.448", "Si -0.003 3.235 2.448", "Mo -1.607 1.607 -3.659", "Mo -1.607 1.607 3.659", "Mo -4.28 0.876 0", "Mo -0.876 4.28 0", "Si -3.223 3.223 0"]}, "Mo on the Si site 4a": {"place in the crystal, Å": [0.0, 0.0, -3.672], "nearest atoms, from there": ["Mo 0 0 0", "Si 0 0 -2.492", "Si 0 0 2.492", "Mo 2.199 -0.732 1.259", "Mo 2.199 0.732 -1.259", "Mo -0.732 2.199 -1.259", "Mo -2.199 -0.732 -1.259", "Mo -2.199 0.732 1.259", "Mo -0.732 -2.199 1.259", "Mo 0.732 -2.199 -1.259", "Mo 0.732 2.199 1.259", "Si 3.206 -1.617 -1.224", "Si 3.206 1.617 1.224", "Si -3.206 1.617 -1.224", "Si -1.617 -3.206 -1.224", "Si -3.206 -1.617 1.224", "Si 1.617 -3.206 1.224", "Si 1.617 3.206 -1.224", "Si -1.617 3.206 1.224", "Mo 0.737 2.168 -3.696", "Mo -2.168 0.737 -3.696", "Mo 2.168 -0.737 -3.696", "Mo -0.737 -2.168 -3.696", "Mo 0.737 -2.168 3.696", "Mo -2.168 -0.737 3.696", "Mo 2.168 0.737 3.696", "Mo -0.737 2.168 3.696"]}}, "run_times": ["r²SCAN relaxation of the perfect crystal (16 atoms): 90 s on 8 vCPUs (Intel Xeon).", "r²SCAN relaxations from several starts, without symmetry, in the DFT code, 12 runs (63 to 65 atoms): 439 to 2,975 s each on 16 vCPUs (AMD EPYC, Intel Xeon).", "r²SCAN relaxation, 15 runs (191 to 193 atoms): 272 to 1,106 s each on 16 vCPUs (AMD EPYC, Intel Xeon).", "r²SCAN search for lower electronic states in the DFT code, 10 runs (63 to 65 atoms): 422 to 939 s each on 16 vCPUs (AMD EPYC, Intel Xeon).", "PBEsol stresses of the perfect crystal, for its volume, in the DFT code (16 atoms): 232 s on 8 vCPUs (Intel Xeon).", "PBEsol search for lower electronic states in the DFT code, 10 runs (63 to 65 atoms): 164 to 331 s each on 16 vCPUs (AMD EPYC, Intel Xeon).", "RPBE stresses of the perfect crystal, for its volume, in the DFT code (16 atoms): 235 s on 8 vCPUs (Intel Xeon).", "RPBE search for lower electronic states in the DFT code, 10 runs (63 to 65 atoms): 166 to 773 s each on 16 vCPUs (AMD EPYC, Intel Xeon).", "r²SCAN residual resistivity in the DFT code, in which at least one calculation stopped for want of memory, 5 runs: 394 to 630 s each on 16 vCPUs (AMD EPYC, Intel Xeon).", "r²SCAN residual resistivity in the DFT code, 2 runs (193 atoms): 36 to 74 s each on one H100.", "PBEsol residual resistivity in the DFT code, in which at least one calculation stopped for want of memory, 5 runs: 389 to 700 s each on 16 vCPUs (AMD EPYC, Intel Xeon).", "PBEsol residual resistivity in the DFT code, 2 runs (193 atoms): 31 to 33 s each on one H100.", "RPBE residual resistivity in the DFT code, in which at least one calculation stopped for want of memory, 5 runs: 171 to 237 s each on 16 vCPUs (AMD EPYC, Intel Xeon).", "RPBE residual resistivity in the DFT code, 2 runs (193 atoms): 32 to 36 s each on one H100.", "LAK stresses of the perfect crystal, for its volume, in the DFT code (16 atoms): 221 s on 8 vCPUs (AMD EPYC).", "LAK residual resistivity in the DFT code, in which at least one calculation stopped for want of memory, 6 runs: 214 to 453 s each on 16 vCPUs (AMD EPYC, Intel Xeon).", "LAK residual resistivity in the DFT code, 2 runs (193 atoms): 40 to 47 s each on one H100.", "r²SCAN residual resistivity in the DFT code, 23 runs (63 to 192 atoms): 201 to 1,631 s each on 16 vCPUs (AMD EPYC, Intel Xeon).", "r²SCAN single point on the perfect supercell in the DFT code, 2 runs (64 to 192 atoms): 33 to 107 s each on 16 vCPUs (AMD EPYC).", "PBEsol single point on the perfect supercell in the DFT code (192 atoms): 90 s on 16 vCPUs (AMD EPYC).", "RPBE single point on the perfect supercell in the DFT code (192 atoms): 99 s on 16 vCPUs (AMD EPYC).", "r²SCAN stresses of the perfect crystal, for its volume, in the DFT code (16 atoms): 205 s on 8 vCPUs (AMD EPYC).", "PBEsol residual resistivity in the DFT code, 5 runs (191 to 192 atoms): 612 to 1,145 s each on 16 vCPUs (AMD EPYC).", "RPBE residual resistivity in the DFT code, 5 runs (191 to 192 atoms): 540 to 1,478 s each on 16 vCPUs (AMD EPYC).", "LAK residual resistivity in the DFT code, 4 runs (191 to 192 atoms): 661 to 912 s each on 16 vCPUs (AMD EPYC).", "r²SCAN residual resistivity in the DFT code, 3 runs (191 to 192 atoms): 36 to 41 s each on one H200.", "PBEsol residual resistivity in the DFT code, 3 runs (191 to 192 atoms): 63 s each on one H200.", "RPBE residual resistivity in the DFT code, 3 runs (191 to 192 atoms): 35 to 39 s each on one H200.", "LAK residual resistivity in the DFT code, 4 runs (191 to 192 atoms): 41 to 64 s each on one H200."]}